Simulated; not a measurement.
{"formula": "BiSbSe3", "space_group": "Pnma", "property": "point defect", "of": {"defect": "Bi vacancy"}, "method": {"name": "r²SCAN+rVV10 supercell at one k-point, searched from several starting structures in PBEsol, corrected for its size, and set against HSE06's band edges", "program": "VASP 6.6.1, with our DFT code for the band edges and the permittivity, and pydefect 0.10.1 for the correction", "known_error": "This sort of defect wasn't checked systematically, but donors' levels deeper than 0.1 eV were 0.4 eV from measured ones on average, and anion vacancies' 0.6 eV; formation energies were 0.5 eV off for Schottky and Frenkel pairs, nearly all in halides, and a like calculation of neutral oxygen vacancies was 0.8 eV off."}, "notes": ["Charges from +1 to −3 were calculated, in a supercell of 60 atoms whose images lie 11.6 Å apart. There, at one mean-value k-point, away from Γ, VASP relaxed 39 defect structures with PBEsol, and then, with r²SCAN+rVV10, the best at each charge that the defect held. A relaxation stops, often at its first step in the second functional, once it is predicted to gain under 4 meV more in the first or 8 meV in the second, and that gain is counted. One that runs out of steps may have up to 50 meV left. The size correction (after Kumagai and Oba) uses a static permittivity of 16 to 128 by axis.", "At a charge of −1 or above, the vacancy's holes can bond the anions around it in many ways. So further starting structures brought those anions together, or moved one towards the empty site. The most promising new structures, if any, were also relaxed in r²SCAN+rVV10, and count where it finds them clearly lower. A still lower one isn't ruled out.", "Only the nearest neighbours are listed, so longer bonds may be left out.", "The remaining notes are on the crystal's structure and ground state.", "The ground state's band edges weren't searched for again with spin–orbit coupling, so its gap with that may be too wide. The ground state's two gaps alone don't show whether spin–orbit coupling has inverted the bands.", "Without spin–orbit coupling, the gap in r²SCAN+rVV10 of a compound of Pb, Bi or Po can be far wider than the real one, as it is in PbTe and Bi₂Te₃.", "With spin–orbit coupling a gap in r²SCAN+rVV10 is usually too narrow, unless the bands are inverted, so it needn't be nearer the real one than the gap without."], "caution": "Some of these results are doubtful; see the notes after them.", "values": {"host_band_gap_eV": 1.34, "stable_charges": [1, -3], "further_charges_may_be_stable": true, "transition_levels": [{"charges": "+1/-3", "above_valence_band_eV": 0.67, "below_conduction_band_eV": 0.67}], "formation_energy_with_fermi_level_at_valence_band_top_eV": {"+1": 0.36, "0": 1.54, "-1": 1.78, "-2": 2.76, "-3": 3.04}, "formation_energy_with_fermi_level_in_mid_gap_eV": 1.03, "growth_for_these_energies": {"favours_the_defect": "most", "chemical_potentials_from_elements_at_0_K_eV": {"Bi": -1.08}, "in_equilibrium_with": ["the phases into which the crystal would decompose, in its place", "solid Bi₂Se₃ from the Materials Project", "solid Sb₂Se₃ from the Materials Project", "solid SbSe₂ (structure by analogy)"]}, "opposite_growth": {"chemical_potentials_from_elements_at_0_K_eV": {"Bi": -0.37}, "in_equilibrium_with": ["the phases into which the crystal would decompose, in its place", "elemental Sb", "solid Bi₂Se₃ from the Materials Project", "solid Sb₂Se₃ from the Materials Project"], "adds_to_formation_energy_eV": 0.71}, "capture_of_a_carrier": {"charge_before": -2, "captures": "electron", "zero_phonon_line_eV": 1.06, "relaxation_energy_eV": 0.78, "mean_phonon_energy_meV": 12, "huang_rhys_factor": 62.2, "classical_barrier_to_nonradiative_capture_eV": 0.03, "emission_peak_if_radiative_eV": null, "emission_width_at_300_K_eV": null}}, "structure": {"cell": {"a": 11.902, "b": 4.065, "c": 11.578}, "sites": [["Bi", "4c", 0.0098, 0.25, 0.1671], ["Sb", "4c", 0.3517, 0.25, 0.9546], ["Se", "4c", 0.0543, 0.25, 0.6293], ["Se", "4c", 0.2105, 0.25, 0.3049], ["Se", "4c", 0.3728, 0.25, 0.5556]], "relaxed_in": "r²SCAN+rVV10", "starting_structure": "a calculated one from the Materials Project"}, "ground_state": {"method": "r²SCAN+rVV10", "program": "our DFT code", "energy_above_hull_meV_per_atom": 5, "magnetic_order": "none"}, "notes_on_the_results": {"notes": ["Aligned by the mean electrostatic potential, HSE06's valence-band top lies 0.18 eV below r²SCAN+rVV10's, and its conduction-band bottom 0.10 eV above r²SCAN+rVV10's, whose gap is 1.06 eV with the supercell's settings. These values leave out spin–orbit coupling, which narrows the ground state's gap by 0.29 eV. Unless it is said below, a deep level stays put while those edges move, so its depth changes by that edge's shift.", "The level (+1/−3) takes more than one electron at once (negative U), and there the charge 0 lies 0.52 eV higher, −1 lies 0.09 eV higher and −2 lies 0.40 eV higher.", "At a charge of −3, its 6 nearest Se (at first 2.78 to 3.20 Å away) move by up to 0.3 Å outwards and 0.2 Å inwards. At a charge of +1, one Se atom nearby moves 2.4 Å, into the empty site, and then has 2 Se at 2.37 to 2.46 Å.", "At a charge of −1 it or the atoms near it can rearrange, but the best such structure that was found misses being stable by 0.09 eV where it comes nearest: one Se atom nearby moves 1.3 Å towards the site, and then has 1 Se at 2.39 Å.", "These energies put the crystal 5 meV per atom above its competing phases of other formulas, which is within the functional's error, so it is taken as level with them, which narrows the chemical potentials' range or fixes them.", "At a charge of −2 the defect can capture an electron from the conduction-band bottom, which frees 1.06 eV. The atoms then move, by 9.9 amu^½ Å in mass-weighted distance, and give 0.78 eV to phonons, so the emission peaks at 0.29 eV. Of that relaxation, 0.11 eV is the correction for the cell's size, mostly for the ions' polarisation beyond it. The motion and its forces are only those within the cell. By the forces that set off that motion, the phonons' mean energy is 12 meV, and so the Huang–Rhys factor is 62. That makes the band 0.23 eV wide at half its height in the cold, and 0.48 eV at 300 K. The two states' parabolas cross 0.03 eV up, which is the classical barrier to capture without light. Any error in HSE06's gap passes into these energies. This capture is at the level (−2/−3), 0.27 eV above the valence-band top and 1.06 eV below the conduction-band bottom. That isn't among the levels above, since the state at a charge of −2 misses being stable by 0.40 eV where it comes nearest. In that state, with one unpaired electron and 79% of the atoms' spin on two Se, its 6 nearest Se (at first 2.78 to 3.20 Å away) move by up to 0.4 Å outwards and 0.4 Å inwards. Stiff modes rule the phonons' mean energy, so the Huang–Rhys factor is a lower bound. By these energies so much of what the capture frees goes to phonons that it would hardly give light, so its peak and width are only for information. In our tests in GaN, this method's emission peaks were 0.15 to 0.9 eV too low.", "With the Fermi level at the valence-band top, Se on Bi's site and a distant vacancy of Se together cost 0.6 eV less, so there this vacancy may turn into such a pair.", "With the Fermi level less than 0.32 eV below the conduction-band bottom its energy is below zero, so it would form until it had pushed the Fermi level back."]}, "run_times": {"this_property": ["Our DFT code, r²SCAN single point (20 atoms, 20 k-points): 20 s on 4 vCPUs (Intel Xeon 6975P-C).", "Our DFT code, r²SCAN single point (20 atoms, 84 k-points): 15 s on 16 vCPUs (AMD EPYC).", "Our DFT code, r²SCAN single point with band energies, 3 runs (20 atoms, 20 k-points): from 13 s (bands at 22 k-points) to 21 s (bands at 54 k-points) on 16 vCPUs (AMD EPYC), summing to 50 s.", "Our DFT code, r²SCAN single point with band energies, 3 runs (20 atoms): from 18 s (20 k-points, bands at 10 k-points) to 28 s (32 k-points, bands at 4 k-points) on 4 vCPUs, summing to 72 s.", "Our DFT code, HSE06 single point with band energies (20 atoms, 32 k-points, bands at 3 k-points): 4.4 min on 32 vCPUs (AMD EPYC).", "Our DFT code, r²SCAN DFPT Γ-point phonons, permittivity and Born charges with their ground state (20 atoms, 40 k-points, further k-points of its own for the field's response): 49 min on 4 vCPUs (AMD EPYC 7R43).", "pydefect, finite-size charge corrections, 43 runs: 2 to 4 s each on 4 vCPUs (AMD EPYC), summing to 2.0 min.", "Its runs, timed or not, include those on the perfect crystal, and any on an element, but not those behind its hull of competing phases."]}}